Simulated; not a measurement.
{"stack_from_the_bottom_up": "Ta(110) | NiAl(110)", "subject": "The electrical resistance and the adhesion of a clean, sharp join of two conductors, as at the floor of a via in a chip's wiring.", "series": ["Sharp joins with Ta(110) (what changes is the other conductor, and with it the match of the lattices)", "Sharp joins with NiAl(110) (what changes is the other conductor, and with it the match of the lattices)"], "method": {"structure": "Plane-wave PAW r²SCAN in our DFT code, at 0 K, with a smooth cutoff centred on 480 eV and no spin–orbit coupling. The slab has 70 atoms and 46 Å², with vacuum beyond it and a dipole correction. Its crystals share one plane lattice, at which each bulk was relaxed along the normal. Each lead's outer planes keep that bulk's spacing, and the upper ones move as one block. The rest was relaxed with 16 k-points in the plane and 0.2 eV of Gaussian smearing, without spin.", "search": "The learned potentials PET-MAD-XS and PET-MAD proposed forms, in 360 relaxations and short anneals. Those varied each crystal's translation and twin, and the number of each lead's atoms at its face (by whole formula units), which come from or go to its bulk. 2 of 2 independent searches ended within 0.01 J/m² of PET-MAD's lowest. r²SCAN relaxed 2 forms, and the lowest that kept both leads' crystals whole is given. The faces, their terminations and orientation, and the repeat were chosen, and not searched. The interfaces were kept sharp, so mixing and reaction weren't tried.", "resistance": "Landauer transmission at zero bias between two semi-infinite perfect crystals, from plane-wave PAW DFT in our DFT code, in r²SCAN, PBEsol, LAK (the meta-GGA of Lebeda, Aschebrock and Kümmel) and PBEsol+SOC (with spin–orbit coupling), all on one structure. The junction's potential comes from a slab of 134 atoms, with about 15 Å or more of each crystal, k-points that span 38 Å or more, a Gaussian smearing of 0.1 eV and no search for lower electronic states. Each crystal's potential comes from a bulk run of its own. The plane waves fade out smoothly around 480 eV in r²SCAN, 360 eV in PBEsol, 570 eV in LAK and 360 eV in PBEsol+SOC. The conductance per area, G, is averaged over the electrons' energies at 300 K, with the atoms at rest, and is summed over 98 inequivalent k-points in r²SCAN, on a fixed mesh of 16×12. With G₁ and G₂ the perfect crystals' ballistic conductances, the specific resistance is 1/G − (1/G₁ + 1/G₂)/2, a formula that takes the arriving electrons' directions to be randomised. 1 fΩ m² is 10⁻¹⁵ Ω m².", "adhesion": "The work of adhesion parts two materials. A bare lead is left with a perfect, pure face, for which any atoms come from or go to its bulk. Each half keeps the stack's plane lattice, and was shaken and relaxed by r²SCAN, with no search for reconstructions. The energies are single points with 36 k-points and 0.15 eV of smearing, extrapolated to none, each with a search for lower electronic states, which tries other magnetic orders in r²SCAN only. PBEsol and RPBE use r²SCAN's structures, scaled evenly to their own mean volume of the two leads."}, "checks_and_errors": {"resistance": "This method missed its lab check. On sharp joins of 27 pairs of elemental metals, the main method differed from the resistances measured in cold, mostly sputtered multilayers by a factor of 1.8 on average, with 16 too high, and several off by over threefold. A magnet counted by a quarter of the sum of its two spins' resistances. Without the 4 pairs that mix most in those samples the mean factor was 1.6. Where two pairs' measurements differ by over 75%, it ordered them rightly 83% of the time. Through a layer of h-BN it was many orders of magnitude under the one measurement, whose transferred sheet may not have been in clean contact. We found no usable measurement for a conducting liner, a residue or a compound's join. As a second code, SIESTA with TBtrans repeated 88 of our smaller junctions in PBEsol, on the same structures and by the same formula. Of those, 53 had a liner or residue, and 81 were drawn at random. It gave no result on 2 more. It hadn't finished 2 more. Our DFT code's whole resistance differed from SIESTA's by a median 1.9%, and by at most 17%.", "adhesion": "Works of adhesion missed our lab check, on 12 similar pairs, nearly all with Cu. Clean cells at 0 K differed from the measurements, most of which were made hot, by 99% of their size on average (10 too high).", "our_tests_of_these_stacks": "In 12 stacks, longer leads with refined k-points moved the resistance by under 4%, but by 9% through graphene. In eight, denser k-points moved the work by under 1%. Relaxing 4 Å more of each lead moved the work by up to 3%, and the resistance by up to 4% in six joins and by 5, 9 and 21% through three crystalline films. In 12 joins drawn at random, a search of twice the effort from another seed found a form over 0.01 J/m² lower once, by 0.02 J/m². Another orientation can change both values far more. ", "limits": "A real join is often rough, mixed or contaminated. A small repeat has no widely spaced misfit dislocations, and fixes the crystals' orientation and strain."}, "layers_in_r²SCAN": {"lower Ta": {"crystal": "bcc", "surface_cells": 6, "principal_strains_in_the_plane_percent": [0.0, 0.0], "strain_along_the_normal_percent": 0.0}, "upper NiAl": {"crystal": "CsCl type", "surface_cells": 4, "principal_strains_in_the_plane_percent": [0.0, 0.0], "strain_along_the_normal_percent": 0.0, "least_angle_between_its_closest_rows_and_those_of_the_crystal_below_deg": 16}, "atoms_added_to_the_lower_and_the_upper_lead's_perfect_face": [0, 0]}, "resistance": {"by_method": {"r²SCAN": {"specific_resistance_fOhm_m2": 1.1, "conductance_per_fOhm_m2": 0.5326, "perfect_crystal's_ballistic_conductance_per_fOhm_m2": {"lower Ta": 1.71, "upper NiAl": 1.03}, "percent_of_channels_reflected": {"lower Ta": 68.8, "upper NiAl": 48.2}, "percent_that_must_reflect_for_want_of_a_channel_at_the_same_wavevector_of_this_cell": {"lower Ta": 40.0, "upper NiAl": 1.0}, "change_in_the_resistance_on_every_other_k_point_percent": 1.1}, "PBEsol": {"specific_resistance_fOhm_m2": 1.03, "conductance_per_fOhm_m2": 0.5536, "perfect_crystal's_ballistic_conductance_per_fOhm_m2": {"lower Ta": 1.75, "upper NiAl": 1.03}, "percent_of_channels_reflected": {"lower Ta": 68.3, "upper NiAl": 46.3}, "percent_that_must_reflect_for_want_of_a_channel_at_the_same_wavevector_of_this_cell": {"lower Ta": 42.0, "upper NiAl": 1.0}, "change_in_the_resistance_on_every_other_k_point_percent": 1.1}, "LAK": {"specific_resistance_fOhm_m2": 1.2, "conductance_per_fOhm_m2": 0.5015, "perfect_crystal's_ballistic_conductance_per_fOhm_m2": {"lower Ta": 1.63, "upper NiAl": 1.03}, "percent_of_channels_reflected": {"lower Ta": 69.2, "upper NiAl": 51.3}, "percent_that_must_reflect_for_want_of_a_channel_at_the_same_wavevector_of_this_cell": {"lower Ta": 38.0, "upper NiAl": 2.0}, "change_in_the_resistance_on_every_other_k_point_percent": -1.1}, "PBEsol+SOC": {"specific_resistance_fOhm_m2": 1.05, "conductance_per_fOhm_m2": 0.5477, "perfect_crystal's_ballistic_conductance_per_fOhm_m2": {"lower Ta": 1.73, "upper NiAl": 1.03}, "percent_of_channels_reflected": {"lower Ta": 68.4, "upper NiAl": 46.8}, "percent_that_must_reflect_for_want_of_a_channel_at_the_same_wavevector_of_this_cell": {"lower Ta": 41.0, "upper NiAl": 1.0}, "change_in_the_resistance_on_every_other_k_point_percent": 1.1}}, "range_across_methods_as_percent_of_their_mean": 15.3, "what_it_adds_to_a_via_of_10_by_10_nm_in_r²SCAN_ohm": 11.0, "specific_resistance_if_the_join_scattered_every_electron_at_random_from_r²SCAN's_leads_fOhm_m2": 0.78}, "adhesion": {"lower Ta | upper NiAl": {"work_of_adhesion_J_m2": {"r²SCAN": 3.87, "PBEsol": 3.91, "RPBE": 3.24}, "work_functions_of_the_parted_faces_in_r²SCAN_eV": {"lower half": 4.85, "upper half": 4.84}}}, "with_copper_for_comparison": {"Ta(110) | Cu(111)": {"specific_resistance_fOhm_m2": {"r²SCAN": 0.887, "PBEsol": 0.807, "LAK": 1.02, "PBEsol+SOC": 0.823}, "work_of_adhesion_J_m2": {"r²SCAN": 3.51, "PBEsol": 3.65, "RPBE": 2.79}}, "Cu(111) | NiAl(110)": {"specific_resistance_fOhm_m2": {"r²SCAN": 0.364, "PBEsol": 0.358, "LAK": 0.374}, "work_of_adhesion_J_m2": {"r²SCAN": 2.78, "PBEsol": 2.93, "RPBE": 2.12}}}, "bonds_and_charges_in_r²SCAN": {"lower Ta | upper NiAl": {"spacing_of_the_two_first_layers_A": 2.31, "their_ranges_of_heights_A": [0.07, 0.07], "pairs_of_the_two_materials": {"Ta-Al": {"shortest_A": 2.78, "within_3.19_A": {"per_nm2": 25.9, "mean_A": 2.9}}, "Ta-Ni": {"shortest_A": 2.67, "within_3.3_A": {"per_nm2": 17.3, "mean_A": 2.68}}}, "atoms_at_the_interface": {"lower Ta": {"Ta": {"atoms": 6, "mean_bader_charge_e": 0.11}}, "upper NiAl": {"Ni": {"atoms": 4, "mean_bader_charge_e": -1.74}, "Al": {"atoms": 4, "mean_bader_charge_e": 1.56}}}}, "the leads' deeper relaxed planes": {"lower Ta": {"Ta": {"atoms": 12, "mean_bader_charge_e": 0.03}}, "upper NiAl": {"Ni": {"atoms": 8, "mean_bader_charge_e": -1.96}, "Al": {"atoms": 8, "mean_bader_charge_e": 1.92}}}, "net_bader_charge_e_per_nm2": {"lower Ta": 2.1, "upper NiAl": -2.1}}, "structure": {"about": "The relaxed slab. Its first 12 atoms and its next 16 are perfect crystal, which the lower and the upper lead continue.", "cell_A": [[5.7258, 0.0, 0.0], [0.0, 8.0975, 0.0], [0.0, 0.0, 33.0]], "atoms_A": [["Ta", 3.817, 5.398, 8.836], ["Ta", 2.863, 0.0, 8.836], ["Ta", 1.909, 2.699, 8.836], ["Ta", 0.954, 5.398, 8.836], ["Ta", 0.0, 0.0, 8.836], ["Ta", 4.772, 2.699, 8.836], ["Ta", 4.772, 6.748, 6.5], ["Ta", 3.817, 1.35, 6.5], ["Ta", 2.863, 4.049, 6.5], ["Ta", 1.909, 6.748, 6.5], ["Ta", 0.954, 1.35, 6.5], ["Ta", 0.0, 4.049, 6.5], ["Ni", 3.34, 0.677, 24.214], ["Ni", 3.34, 4.726, 24.214], ["Ni", 0.477, 0.677, 24.214], ["Ni", 0.477, 4.726, 24.214], ["Al", 1.909, 6.75, 24.214], ["Al", 1.909, 2.701, 24.214], ["Al", 4.772, 6.75, 24.214], ["Al", 4.772, 2.701, 24.214], ["Ni", 3.34, 6.75, 26.239], ["Ni", 3.34, 2.701, 26.239], ["Ni", 0.477, 6.75, 26.239], ["Ni", 0.477, 2.701, 26.239], ["Al", 1.909, 4.726, 26.239], ["Al", 1.909, 0.677, 26.239], ["Al", 4.772, 4.726, 26.239], ["Al", 4.772, 0.677, 26.239], ["Ta", 0.618, 1.277, 15.802], ["Ta", 0.336, 4.12, 15.802], ["Ta", 4.772, 6.747, 15.871], ["Ta", 3.481, 1.277, 15.802], ["Ta", 3.199, 4.12, 15.802], ["Ta", 1.909, 6.747, 15.871], ["Ta", 1.909, 2.699, 13.521], ["Ta", 0.99, 5.419, 13.47], ["Ta", 5.69, 8.077, 13.47], ["Ta", 4.772, 2.699, 13.521], ["Ta", 3.853, 5.419, 13.47], ["Ta", 2.827, 8.077, 13.47], ["Ta", 2.883, 4.043, 11.167], ["Ta", 1.908, 6.748, 11.155], ["Ta", 0.934, 1.355, 11.167], ["Ta", 0.02, 4.043, 11.167], ["Ta", 4.771, 6.748, 11.155], ["Ta", 3.797, 1.355, 11.167], ["Ni", 3.34, 6.748, 18.124], ["Ni", 3.341, 2.699, 18.089], ["Ni", 0.477, 6.748, 18.124], ["Ni", 0.478, 2.699, 18.089], ["Al", 1.874, 4.757, 18.158], ["Al", 1.944, 0.642, 18.158], ["Al", 4.737, 4.757, 18.158], ["Al", 4.807, 0.642, 18.158], ["Ni", 3.331, 4.701, 20.171], ["Ni", 3.349, 0.698, 20.171], ["Ni", 0.468, 4.701, 20.171], ["Ni", 0.487, 0.698, 20.171], ["Al", 1.909, 2.7, 20.148], ["Al", 1.909, 6.748, 20.17], ["Al", 4.772, 2.7, 20.148], ["Al", 4.772, 6.748, 20.17], ["Ni", 3.34, 2.701, 22.196], ["Ni", 3.34, 6.749, 22.203], ["Ni", 0.477, 2.701, 22.196], ["Ni", 0.477, 6.749, 22.203], ["Al", 1.911, 0.676, 22.192], ["Al", 1.906, 4.725, 22.191], ["Al", 4.774, 0.676, 22.192], ["Al", 4.769, 4.725, 22.191]]}, "run_times": ["r²SCAN relaxation of a bulk crystal, in our DFT code (1 atoms): 12 s on 16 vCPUs (AMD EPYC).", "r²SCAN relaxation of a bulk crystal, in our DFT code (2 atoms): 6 s on 8 vCPUs (AMD EPYC).", "r²SCAN relaxation of the bulk crystals on their common plane lattice, in our DFT code (2 atoms): 37 s on 16 vCPUs (Intel Xeon).", "search for the stack's forms with the learned potentials PET-MAD-XS and PET-MAD, 2 runs (70 atoms): 303 to 336 s each on 16 vCPUs (AMD EPYC).", "r²SCAN relaxation of the stack, in our DFT code, 2 runs (70 atoms): 283 to 402 s each on 16 vCPUs (AMD EPYC, Intel Xeon).", "r²SCAN single point, in our DFT code, 3 runs (30 to 70 atoms): 315 to 3,558 s each on 16 vCPUs (Intel Xeon).", "r²SCAN relaxation of one of the parted halves, in our DFT code, 2 runs (30 to 40 atoms): 105 to 146 s each on 16 vCPUs (Intel Xeon).", "PBEsol relaxation of a bulk crystal, in our DFT code (1 atoms): 7 s on 16 vCPUs (Intel Xeon 6975P-C).", "PBEsol relaxation of a bulk crystal, in our DFT code (2 atoms): 8 s on 8 vCPUs (AMD EPYC).", "PBEsol single point, in our DFT code, 3 runs (30 to 70 atoms): 135 to 873 s each on 16 vCPUs (AMD EPYC, Intel Xeon).", "RPBE relaxation of a bulk crystal, in our DFT code (1 atoms): 23 s on 16 vCPUs (Intel Xeon).", "RPBE relaxation of a bulk crystal, in our DFT code (2 atoms): 11 s on 8 vCPUs (AMD EPYC).", "RPBE single point, in our DFT code, 3 runs (30 to 70 atoms): 101 to 1,415 s each on 16 vCPUs (AMD EPYC, Intel Xeon).", "r²SCAN transmission in our DFT code (134 atoms): 930 s on 32 vCPUs (Intel Xeon).", "PBEsol transmission in our DFT code (134 atoms): 424 s on 32 vCPUs (AMD EPYC).", "LAK transmission in our DFT code (134 atoms): 1,116 s on 32 vCPUs (AMD EPYC).", "PBEsol+SOC transmission in our DFT code (134 atoms): 210 s on one H100."]}